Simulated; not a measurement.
{"material": "amorphous Sn₃₁Zn₃₀Mg₂₄Ga₁₅ oxide", "nominal_atomic_percent": {"Ga": 6.29, "Mg": 10.06, "O": 58.07, "Sn": 13.0, "Zn": 12.58}, "how_its_cells_were_made": "The learned potential PET-MAD-S 1.6 cooled 6 melts of about 99 atoms (starting temperature 3100 to 3600 K) at 67 to 79 K/ps, with its pressure corrected to DFT's, to 45% of their starting temperature, and then to 300 K in a few ps. VASP, in r²SCAN+rVV10 without spin, then relaxed each glass's atoms and volume at 0 K. Springs kept the hot anions from pairing. So fast a quench leaves more disorder than a real glass has, and the composition may really crystallise or unmix.", "cell": "Number 5 of 6. One cell's values scatter about the glass's.", "atoms_in_the_cell": {"Ga": 6, "Mg": 10, "O": 57, "Sn": 13, "Zn": 12}, "structure": {"method": "A learned potential's quench, last relaxed in r²SCAN+rVV10 by our DFT code.", "cubic_cell_side_angstrom": 10.659, "positions_angstrom": {"Ga": [[7.81, 6.35, 8.19], [1.57, 1.04, 7.49], [2.99, 9.1, 7.18], [0.95, 9.94, 4.93], [0.1, 4.03, 3.05], [7.8, 10.43, 5.54]], "Mg": [[5.42, 4.36, 4.0], [2.64, 3.6, 9.03], [4.47, 1.89, 6.77], [4.21, 0.51, 9.17], [5.56, 4.48, 9.2], [10.6, 8.84, 2.41], [8.26, 6.6, 2.16], [9.3, 7.9, 5.18], [2.35, 6.06, 7.8], [6.74, 1.99, 9.94]], "O": [[6.89, 4.81, 7.64], [3.25, 4.03, 0.14], [5.03, 9.44, 2.86], [2.43, 10.37, 9.8], [9.85, 7.36, 1.03], [10.63, 1.6, 8.18], [2.7, 7.86, 8.42], [5.13, 9.63, 10.2], [9.53, 5.65, 8.77], [3.71, 8.26, 5.7], [8.07, 7.86, 3.67], [4.2, 10.47, 7.11], [7.14, 8.03, 1.0], [1.34, 4.24, 7.63], [1.34, 9.95, 6.77], [9.64, 3.73, 6.13], [6.83, 3.59, 5.29], [8.23, 6.55, 6.14], [9.31, 9.62, 6.12], [4.6, 1.24, 4.76], [1.83, 1.78, 5.79], [2.07, 5.85, 5.74], [7.76, 0.38, 3.68], [8.68, 5.05, 0.95], [8.41, 2.78, 8.91], [2.65, 10.08, 4.09], [3.19, 1.45, 2.02], [3.89, 4.97, 8.21], [7.01, 1.16, 6.29], [9.98, 5.51, 3.94], [9.0, 9.78, 1.66], [10.62, 8.87, 9.48], [5.59, 2.43, 8.38], [7.31, 5.13, 3.21], [4.11, 4.59, 2.51], [8.17, 1.87, 0.87], [6.2, 6.36, 9.38], [1.62, 9.14, 1.4], [5.07, 1.38, 0.19], [5.34, 6.04, 5.05], [2.54, 6.84, 3.04], [1.62, 3.45, 3.84], [9.25, 2.96, 3.02], [0.33, 8.27, 4.31], [4.06, 3.64, 5.67], [1.56, 6.38, 10.28], [2.98, 1.87, 8.28], [3.8, 7.33, 0.72], [6.39, 9.22, 5.38], [0.12, 3.59, 9.97], [8.63, 10.63, 9.56], [8.13, 8.12, 8.73], [6.15, 3.77, 0.31], [0.13, 1.24, 0.98], [0.86, 4.96, 1.67], [6.02, 2.72, 2.74], [0.11, 0.16, 3.55]], "Sn": [[10.38, 5.53, 0.03], [9.71, 1.64, 10.02], [2.8, 5.62, 1.35], [7.57, 3.65, 1.77], [8.83, 8.78, 10.53], [9.33, 0.97, 2.46], [1.81, 8.47, 10.13], [4.57, 9.95, 4.97], [4.47, 2.94, 1.34], [10.04, 3.77, 8.05], [5.53, 7.78, 10.47], [8.36, 4.81, 5.04], [2.08, 3.79, 5.75]], "Zn": [[3.11, 8.68, 2.59], [0.99, 6.49, 4.23], [2.67, 1.5, 3.9], [6.65, 7.36, 4.98], [5.13, 4.99, 6.71], [1.91, 0.5, 0.88], [9.49, 9.6, 8.0], [7.16, 9.28, 2.71], [6.47, 1.82, 4.44], [7.18, 2.82, 7.24], [4.84, 10.56, 1.33], [3.6, 6.62, 4.7]]}}, "density": {"method": "The volume that VASP's r²SCAN+rVV10 gave after the learned potential's quench.", "known_error": "It was 4% from the measured density (root mean square) in 45 oxide glasses and dense films.", "g_per_cm3": 5.35}, "thermal_conductivity": {"method": "Calculated by the harmonic theory of Allen and Feldman, in r²SCAN+rVV10 without spin, by our plane-wave PAW DFT code. That relaxed the cell's atoms again at its volume, to 0.003 eV/Å, and found its force constants by perturbation theory, at 500 eV and Γ. They were interpolated to 4×4×4 wavevectors, with the long-ranged forces of the Born charges. A mode's diffusivity sums its couplings to the others by the heat flux, and we gave that sum's delta function a Gaussian's standard deviation of 1.1 meV, which is four spacings of the lower half of the modes. The modes have Bose–Einstein statistics, and the structure is frozen at every temperature. Anharmonicity, the long free paths of sound waves, any electrons' heat and a film's interfaces are left out.", "known_error": "It usually reads low, and it failed its check on films. For about 55 bulk oxide glasses at room temperature, it gave a median 0.8 of the measured value, and 0.65 to 1.1 for eight in ten. About a quarter of those were measured as diffusivities, which we multiplied by our own heat capacities. For 19 oxide and nitride films the median was 0.8 too, but that range was 0.5 to 1.6, and it predicted the changes between one laboratory's films no better than assuming none. In–Zn and In–Ga–Zn oxides read 0.45 to 0.75, and no oxide of Hf or Zr could be checked. Other temperatures are nearly unchecked, and the cold values can be much lower still, as Si₃N₄'s was at 100 K.", "at_300_k_w_per_m_k": 0.853, "along_x_y_and_z_at_300_k_w_per_m_k": [0.847, 0.853, 0.861], "by_temperature_w_per_m_k": {"100 K": 0.455, "150 K": 0.616, "200 K": 0.726, "250 K": 0.801, "300 K": 0.853, "400 K": 0.917, "500 K": 0.951, "600 K": 0.971}}, "dielectric_response": {"method": "Perturbation theory in r²SCAN+rVV10 by our DFT code, on a shifted 2×2×2 mesh, with the ions' part from the harmonic modes at Γ. One soft mode can dominate that part in a cell.", "known_error": "These weren't themselves checked against measurements. In 356 oxide cells both constants were a median 2% above those of a method in VASP, whose static constant erred by about 25% against measured oxides. That one was 1.6 to 1.8 times too high for five of nine films with much La or Zr, and only 0.4 to 0.6 of the four highest measured constants, those of Nb₂O₅, SrTa₂O₆, LaLuO₃ and a bismuth borate.", "electronic_dielectric_constant": 3.77, "static_dielectric_constant": 15.3, "mean_born_charges_e": {"Ga": 2.9, "Mg": 2.09, "O": -2.0, "Sn": 3.87, "Zn": 2.12}}, "run_times": ["r²SCAN+rVV10 relaxation, perturbation theory with a field and Allen–Feldman sums in our DFT code (98 atoms): 595 s on 16 vCPUs (AMD EPYC)."]}